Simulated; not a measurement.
{"formula": "KLiThSe3", "space_group": "Cmcm", "property": "spin–orbit splittings at the band edges", "method": {"name": "r²SCAN with spin–orbit coupling", "program": "dft", "known_error": "In our tests on 11 semiconductors with no atom heavier than tellurium, r²SCAN's split-off energies were typically 5% under the measured ones (in Carrier and Wei, arXiv:cond-mat/0403409), while its gaps are usually too narrow, and its spin splittings have had only one test against measurement (Sakano et al., arXiv:1205.3005)."}, "notes": ["The bands, and so the gap, were made self-consistent with spin–orbit coupling, with no atom moved.", "The crystal has an inversion, which with time reversal keeps every level twofold, so no band's spins are split.", "Coordinates of k are in the reciprocal axes of the conventional cell.", "The remaining notes are on the crystal's structure and ground state.", "The gap in r²SCAN+rVV10 is typically 20 to 30% too narrow, by our tests."], "structure": {"cell": {"a": 4.311, "b": 14.001, "c": 11.159}, "sites": [["K", "4c", 0, 0.2569, 0.25], ["Li", "4c", 0, 0.5355, 0.25], ["Th", "4a", 0, 0, 0], ["Se", "4c", 0, 0.9372, 0.25], ["Se", "8f", 0, 0.3687, 0.5595]], "relaxed_in": "r²SCAN+rVV10", "starting_structure": "a calculated one from the Open Quantum Materials Database"}, "values": {"r²SCAN_gap_without_the_coupling_eV": 2.8, "r²SCAN_gap_with_the_coupling_eV": 2.72, "valence_top_at": "near k = (0, 0, 0.46)", "conduction_bottom_at": "zone-boundary point k = (0, 1, 0)", "valence_spin_splitting_meV": 0, "valence_spin_splitting_coefficient_α_eV_Å": 0, "conduction_spin_splitting_meV": 0, "conduction_spin_splitting_coefficient_α_eV_Å": 0}, "ground_state": {"method": "r²SCAN+rVV10", "program": "dft", "energy_above_hull_meV_per_atom": 2, "magnetic_order": "none"}, "notes_on_the_results": {"notes": ["Without the coupling, neither edge is a threefold level that lies clear of the other bands, so no split-off energy is given."]}, "run_times": {"this_property": ["r²SCAN single point, 2 runs (12 atoms): 20 s (24 k-points) and 43 s (108 k-points) on 4 vCPUs (Intel Xeon).", "r²SCAN single point with band energies, 3 runs (12 atoms, 24 k-points): from 20 s (bands at 53 k-points) to 30 s (bands at 20 k-points) on 4 vCPUs (Intel Xeon), summing to 71 s.", "r²SCAN+SOC single point with band energies (12 atoms, 24 k-points, with a search for the band edges over many further k-points): 33 s on 16 vCPUs (Intel Xeon).", "Together these used 18 vCPU-minutes."]}}